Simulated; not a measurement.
{"formula": "V5Te8", "space_group": "C2/m", "property": "plasma frequency and Fermi velocity", "method": {"name": "r²SCAN+rVV10", "program": "The DFT code and BoltzTraP2 26.3.1", "known_error": "In our tests on 28 metals, its plasma frequencies missed the measured ones by 13% in the median and were mostly too high, most of all in the magnets Fe and FeSn, at 1.7 and 2.6 times the measured."}, "notes": ["BoltzTraP2 interpolated the bands from 511 irreducible k-points. The sums over the Fermi surface are at 300 K, without spin–orbit coupling. The plasma frequency is Drude's, unscreened. All electrons are taken to have one mean free path λ, which isn't calculated. Correlations that make electrons heavier are left out.", "These are the figures of the magnetic order that is given, and can change much with that order.", "The remaining notes are on the crystal's structure and ground state.", "r²SCAN+rVV10 can give a metal moments that are too large, or that the real one lacks, and can choose the wrong order.", "r²SCAN's large moments on V made several metals' volumes over 5% too large in our tests."], "caution": "The crystal's structure or ground state is in some doubt; see the notes after the results.", "values": {"plasma_frequency_eV": 1.17, "rms_fermi_velocity_1e5_m_per_s": 1.84, "resistivity_times_mean_free_path_1e-16_ohm_m2": 92.0, "lowest_plasma_frequency_eV": 1.1, "highest_plasma_frequency_eV": 1.21, "resistivity_times_mean_free_path_along_best_axis_1e-16_ohm_m2": 73.2, "resistivity_times_mean_free_path_along_worst_axis_1e-16_ohm_m2": 118, "spin_polarisation_of_current_percent": -33}, "structure": {"cell": {"a": 12.463, "b": 7.867, "c": 8.974, "beta": 132.85}, "sites": [["V", "2a", 0, 0, 0], ["V", "4h", 0, 0.2853, 0.5], ["V", "4i", 0.2846, 0, 0.0478], ["Te", "4i", 0.0138, 0, 0.3199], ["Te", "4i", 0.4281, 0, 0.6533], ["Te", "8j", 0.2074, 0.2518, 0.1662]], "relaxed_in": "r²SCAN+rVV10", "starting_structure": "a calculated one from the Materials Project"}, "ground_state": {"method": "r²SCAN+rVV10", "program": "dft", "energy_above_hull_meV_per_atom": 17, "magnetic_order": "ferromagnetic"}, "notes_on_the_results": {"notes": ["The plasma frequency is 1.21 eV at 9° from the normal to the bc plane, 1.19 along b and 1.10 at 9° from c, with a root mean square of 1.17.", "The resistivity times λ is 73.2 × 10⁻¹⁶ Ω m² along b, 95.4 normal to the ab plane and 118 along a, with a harmonic mean of 92.0.", "The mean plasma frequency is 0.68 eV for the majority spin and 0.95 eV for the minority spin, which add in squares. In these sums the two spins have 0.34 and 0.04 states per eV and atom, with root-mean-square velocities of 1.13 and 4.76 × 10⁵ m/s. With one relaxation time, the current's spin polarisation is 33%, in favour of the minority spin.", "The remaining notes are on the crystal's structure and ground state.", "Learned potentials relaxed some other structures of this formula and put them higher, and DFT didn't calculate them, so one may still be lower."]}, "run_times": {"this_property": ["r²SCAN+rVV10 single point with band energies, 5 runs (13 atoms, 288 k-points, spin-polarised): from 37 s (bands at 70 k-points) to 73 s (bands at 320 k-points) on 16 vCPUs (AMD EPYC), summing to 4.8 min.", "BoltzTraP2, band interpolation and Boltzmann transport, 3 runs (13 atoms, 10 bands): from 5 s (70 irreducible k-points) to 5 s (511 irreducible k-points) on 4 vCPUs (AMD EPYC), summing to 15 s.", "Together these used 78 vCPU-minutes."]}}